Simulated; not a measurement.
{"formula": "CsH", "space_group": "Fm-3m", "property": "Seebeck coefficient against doping and temperature", "of": {"carriers": "holes"}, "method": {"name": "Boltzmann equation at a constant relaxation time, on r²SCAN's bands with spin–orbit coupling and without rVV10", "program": "The DFT code and BoltzTraP2 26.3.1", "known_error": "In our only tests with gaps over 1 eV in r²SCAN, on three oxides and TiCoSb, whose gaps reach 2.2 eV, it fell short of all 14 measured coefficients, typically by a third."}, "notes": ["BoltzTraP2 interpolated the bands from 78 k-points that symmetry leaves distinct, and misses further points near the edges by about 1 meV.", "Each mass is that of one parabolic band with as many holes and the same conductivity or Seebeck coefficient.", "While one sign of carrier conducts, the coefficient depends on how the relaxation time changes with energy, and not on its length. The second set of values has scattering in proportion to the density of states, which in doped crystals missed measurements by more, nearly always falling short, and sometimes had the wrong sign.", "Doping only moves the Fermi level in the static crystal's bands, which is crude at 10²¹ per cm³. Phonon drag and polarons are left out, and whether the crystal can be so doped or so heated isn't calculated.", "The remaining notes are on the crystal's structure and ground state.", "A real form can lie above another if it is made at high pressure or temperature. DFT can also misrank two forms, as r²SCAN puts rutile above anatase, and hcp Co above bcc.", "The gap in r²SCAN+rVV10 is typically 20 to 30% too narrow, by our tests."], "caution": "Some of these results are doubtful; see the notes after them.", "values": {"net_doping_per_cm3": [1e+18, 1e+19, 1e+20, 1e+21], "seebeck_coefficient_microvolt_per_K": {"300 K": [575, 378, 190, 60], "600 K": [670, 472, 278, 114], "900 K": [729, 531, 335, 158]}, "seebeck_coefficient_with_scattering_by_density_of_states_microvolt_per_K": {"300 K": [520, 323, 142, 27], "600 K": [610, 412, 219, 59], "900 K": [662, 464, 268, 92]}, "conductivity_over_relaxation_time_1e18_per_ohm_m_s": {"300 K": [0.036, 0.36, 3.5, 30], "600 K": [0.033, 0.33, 3.2, 28], "900 K": [0.029, 0.29, 2.9, 26]}, "fermi_level_below_the_valence_band_top_eV": {"300 K": [-0.11, -0.05, 0.02, 0.17], "600 K": [-0.27, -0.15, -0.03, 0.15], "900 K": [-0.47, -0.29, -0.1, 0.12]}, "conductivity_mass_in_electron_masses": {"300 K": [0.78, 0.78, 0.8, 0.93], "600 K": [0.86, 0.86, 0.87, 0.99], "900 K": [0.96, 0.96, 0.98, 1.1]}, "seebeck_mass_in_electron_masses": {"300 K": [1.9, 1.9, 1.9, 2.0], "600 K": [2.0, 2.0, 2.0, 2.1], "900 K": [2.1, 2.1, 2.1, 2.2]}, "highest_power_factor_over_relaxation_time_1e10_W_per_m_K2_s": {"300 K": 14, "600 K": 37, "900 K": 64}, "doping_at_that_power_factor_per_cm3": {"300 K": 2e+20, "600 K": 7e+20, "900 K": 1e+21}, "seebeck_coefficient_at_that_power_factor_microvolt_per_K": {"300 K": 136, "600 K": 136, "900 K": 158}, "gap_of_these_bands_eV": 2.63}, "structure": {"cell": {"a": 6.288}, "sites": [["Cs", "4a", 0, 0, 0], ["H", "4b", 0.5, 0.5, 0.5]], "relaxed_in": "r²SCAN+rVV10", "starting_structure": "a measured one from the Crystallography Open Database"}, "ground_state": {"method": "r²SCAN+rVV10", "program": "dft", "energy_above_hull_meV_per_atom": 6, "magnetic_order": "none"}, "notes_on_the_results": {"notes": ["The bands have a gap of 2.63 eV, against a gap of 2.63 eV without spin–orbit coupling.", "Within 0.3 eV of their top, the valence bands have maxima at L (4 valleys). Valleys with a barrier of under 15 meV between them count as one.", "The highest power factor is sought among the dopings of 10¹⁷ to 10²¹ per cm³ that give the coefficient the carriers' own sign, and leave the Fermi level within 0.5 eV of the gap. At 900 K it is still rising at one of those limits.", "The remaining notes are on the crystal's structure and ground state.", "The crystal lies 6 meV per atom above another structure of this formula, one from the Materials Project in space group Pm-3m."]}, "run_times": {"this_property": ["r²SCAN single point, 2 runs (2 atoms): 3 s (5×5×5 k-mesh) and 6 s (9×9×9 k-mesh) on 4 vCPUs (AMD EPYC).", "r²SCAN single point with band energies, 3 runs (2 atoms, 5×5×5 k-mesh): from 3 s (bands at 12 k-points) to 5 s (bands at 48 k-points) on 4 vCPUs (AMD EPYC), summing to 12 s.", "r²SCAN+SOC single point with band energies, 3 runs (2 atoms, 5×5×5 k-mesh): from 6 s (bands at 35 k-points) to 9 s (bands at 22 k-points) on 4 vCPUs (Intel Xeon), summing to 22 s.", "BoltzTraP2, band interpolation and Boltzmann transport (2 atoms, 2 bands, 78 irreducible k-points): 5 s on 4 vCPUs (AMD EPYC).", "BoltzTraP2, band interpolation and search for valleys (2 atoms, 2 bands, 78 irreducible k-points): 4 s on 4 vCPUs (AMD EPYC).", "Together these used 3.5 vCPU-minutes."]}}